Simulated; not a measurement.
{"formula": "NdTaO4", "space_group": "P2/c", "property": "effective masses", "method": {"name": "r²SCAN without spin–orbit coupling or phonons, as the bare bands' conductivity masses, averaged over each edge's carriers at 300 K", "program": "Our DFT code and BoltzTraP2 26.3.1", "known_error": "We have no test with 4f electrons in the core, and in our tests against HSE06 with spin–orbit coupling, r²SCAN's mean masses were 8% off for the electrons of 12 semiconductors and 13% off for the holes of nine, which were mostly too light."}, "notes": ["A carrier's mass is the harmonic mean over directions.", "The distance to the next band is the least at one k-point, among the states within 0.1 eV of the edge.", "Spin–orbit coupling on its heavy atoms can change the masses markedly.", "Real 4f levels, which are left out, can lie within the gap, and then take the place of a band edge.", "Coordinates of k are in the reciprocal axes of the conventional cell.", "The remaining notes are on the crystal's structure and ground state.", "Nd is calculated as trivalent, with its 4f electrons held in the core, so their moment and levels are left out. Its PAW file is pslibrary's, regenerated with an added f projector that was set by agreement with VASP.", "The gap in r²SCAN is usually too narrow, but the 4f levels that are left out, above all Pr's and Tb's, can really lie inside a wide gap, and make the real one narrower still.", "The ground state's values with spin–orbit coupling are our DFT code's without it, plus the changes that VASP finds in r²SCAN, since our DFT code can't add it with our PAW files that hold 4f electrons in the core."], "structure": {"cell": {"a": 5.249, "b": 5.609, "c": 5.436, "beta": 96.68}, "sites": [["Nd", "2e", 0, 0.2357, 0.25], ["Ta", "2f", 0.5, 0.6875, 0.25], ["O", "4g", 0.2574, 0.0935, 0.6107], ["O", "4g", 0.2752, 0.4384, 0.9903]], "relaxed_in": "r²SCAN", "starting_structure": "a calculated one from the Materials Project"}, "values": {"electron_mass_mₑ": 1.5, "electron_masses_by_direction_mₑ": {"at 4° from [10−1]": 1.1, "at 6° from [101]": 1.9, "along b": 2.0}, "electron_density_of_states_mass_mₑ": 2.5, "effective_density_of_conduction_states_at_300_K_per_cm3": 9.6e+19, "conduction_bottom_at": "near k = (0.35, 0.49, 0.37)", "distance_to_the_next_conduction_band_eV": 0.18, "hole_mass_mₑ": 2.1, "hole_masses_by_direction_mₑ": {"at 3° from [10−1]": 1.2, "along b": 3.0, "along [101]": 3.7}, "hole_density_of_states_mass_mₑ": 2.2, "effective_density_of_valence_states_at_300_K_per_cm3": 8.1e+19, "valence_top_at": "Γ", "distance_to_the_next_valence_band_eV": 0.15}, "ground_state": {"method": "r²SCAN", "program": "our DFT code", "energy_above_hull_meV_per_atom": 0, "magnetic_order_without_4f_moments": "none"}, "run_times": {"this_property": ["Our DFT code, r²SCAN single point with band energies, 2 runs (12 atoms, 60 k-points): 11 s (bands at 1 k-point) and 15 s (bands at 102 k-points) on 4 vCPUs (AMD EPYC).", "Our DFT code, r²SCAN single point with band energies, 4 runs (12 atoms, 60 k-points): from 10 s (bands at 258 k-points) to 13 s (bands at 289 k-points) on 16 vCPUs (AMD EPYC), summing to 45 s.", "BoltzTraP2, band interpolation and Boltzmann transport (12 atoms, 6 bands, 609 irreducible k-points): 8 s on 4 vCPUs (Intel Xeon).", "Together these used 14 vCPU-minutes."]}}